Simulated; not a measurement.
{"formula": "Rb3NaCd2F9", "space_group": "P-3m1", "property": "orbital make-up of the electronic states", "method": {"name": "r²SCAN, with Löwdin's projections of the states", "program": "our DFT code", "known_error": "In our tests on 61 crystals, our DFT code and VASP agreed within 0.05 eV on a centre and 1 point on a share nine times in ten, but another choice of orbitals often changes a share by 10 to 60% of itself, and typically moves a centre by 0.1 eV, or by 0.3 for an early metal's d and 0.7 for a metal's p."}, "notes": ["Our DFT code projects the states on free atoms' orbitals, made orthogonal by Löwdin's method, and our own script averages over energy, so counts and shares are approximate.", "A shell's centre is the mean energy of the middle 80% of its filled states, over all its element's atoms, and its marks are the means around their 10% and 90% points. Its count includes its share of the bonds, so a formally empty shell has one too.", "What a shell has below the lowest energy that is counted, as in the 2s bands of N, O and F, is left out, so its count can be short.", "In our tests against measurement (in arXiv:1505.05245 and arXiv:2007.11150), r²SCAN put the d states of Zn and Cd 1.6 to 3.2 eV too high.", "Energies are from the Fermi level, and states are counted down to −12 eV, or −17 for Rb 4p and Cd 4d. A shell may have gaps between its marks, so its centre is a mean and needn't be a level. Weight in a distant band can pull a mark far out, and the centre too.", "Densities of states are of both spins, and are converged to about 5%, except beside narrow peaks and in dips. Those at the Fermi level are averaged over about 0.1 eV, so beside a steep edge they take in its tail.", "The empty d shell of Rb isn't projected on, though those of Ca, Sr and Ba are. So the other atoms' figures take in part of that weight, and can read up to about a fifth higher than they would beside one of those three.", "The rest of the states lies in shells that aren't named, such as most elements' outer s, or in no orbital, as between the atoms. Most metals' empty p shells aren't projected on, so their neighbours' counts and shares take in part of that weight.", "These states are calculated without spin–orbit coupling, which would split Rb 4p.", "The remaining notes are on the crystal's structure and ground state.", "Without a U, r²SCAN can turn an insulating oxide or halide with moments into a metal.", "r²SCAN can give a metal moments that are too large, or that the real one lacks, and can choose the wrong order."], "caution": "The crystal's structure or ground state is in some doubt; see the notes after the results.", "structure": {"cell": {"a": 6.16, "c": 7.585}, "sites": [["Rb", "1a", 0, 0, 0], ["Rb", "2d", "1/3", "2/3", 0.3494], ["Na", "1b", 0, 0, 0.5], ["Cd", "2d", "1/3", "2/3", 0.8325], ["F", "3e", 0.5, 0, 0], ["F", "6i", 0.1682, 0.8318, 0.6745]], "relaxed_in": "r²SCAN", "starting_structure": "a calculated one from the Alexandria database"}, "values": {"filled_shells": {"Rb 4p": {"electrons_per_atom": 6.0, "centre_eV": -7.64, "lower_mark_eV": -7.8, "upper_mark_eV": -7.5}, "Cd 4d": {"electrons_per_atom": 9.8, "centre_eV": -5.53, "lower_mark_eV": -6.3, "upper_mark_eV": -3.0}, "F 2p": {"electrons_per_atom": 5.7, "centre_eV": -1.68, "lower_mark_eV": -3.8, "upper_mark_eV": -0.8}}, "states_at_the_fermi_level_per_eV_per_atom": 0.21, "mean_states_per_eV_per_atom_in_ranges_from_the_fermi_level": {"−1.5 to 0 eV": 1.25, "−0.3 to 0 eV": 0.13, "0 to 0.3 eV": 0.22, "0 to 1.5 eV": 0.044}, "shares_at_the_fermi_level_percent": {"F 2p": 78, "Cd 4d": 21, "the rest": 1}, "states_at_the_fermi_level_per_eV_per_atom_of_its_element": {"Cd 4d": 0.33, "F 2p": 0.27}}, "ground_state": {"method": "r²SCAN", "program": "our DFT code", "energy_above_hull_meV_per_atom": 0, "magnetic_order": "ferromagnetic", "kind_of_order_is_decided_in_this_method": false}, "notes_on_the_results": {"notes": ["Within 1.5 eV of the Fermi level the density of states, per eV and atom and averaged over about 0.1 eV, is highest (2.96) at −1.20 eV. It stays above half of that from −1.53 to −0.88 eV, which reaches beyond those 1.5 eV. Within 1.5 eV of the Fermi level it is lowest (0.000) at the upper end of that range.", "The remaining notes are on the crystal's structure and ground state.", "The magnetic order is undecided, since a rougher run with opposed spins, which are slight within the atomic spheres, ended near or below parallel spins and wasn't followed up.", "The ground state's Fermi level lies about 0.2 eV below a gap of about 5.1 eV, with 1 hole between them for every 15 atoms."]}, "run_times": {"this_property": ["Our DFT code, r²SCAN single point with density of states (15 atoms, 245 k-points, 1,296-point k-mesh for the density of states, spin-polarised): 69 s on 16 vCPUs (Intel Xeon)."]}}